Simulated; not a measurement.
{"series": "Rh(CO)2* → Rh(CO)* + CO*, on the clean faces of conductors", "what_changes": "the face", "about": "These values are gathered from the members' own records, and the series may have further members that aren't given here. A pair of members is compared in the methods that have both. The methods disagree on it if two put it in opposite orders, each by more than any stated margin, and it's otherwise too close to tell if one is within that margin. Signs are counted likewise. A percentage is null where the mean size is within the margin. Agreement between methods doesn't show that they're right.", "quantities": [{"quantity": "the reaction's energy, in eV", "methods_and_checks": ["Plane-wave PAW DFT. rev-vdW-DF2 made the structures and vibrations, from starts that learned potentials proposed, and r²SCAN+rVV10, optB88-vdW and RPBE are single points on those structures. optB88-vdW is close kin to rev-vdW-DF2, so their agreement shows little, and RPBE has no dispersion, so it binds large fragments too weakly. A star marks what is adsorbed. Each fragment is alone in its cell on a clean face, where a film that grows is crowded and rough. Energies are electronic, with no zero-point energy unless they say so. Against 9 binding energies of H, O and small molecules on Ru, Rh and Ir, derived from measurements, the mean absolute error was 0.33 eV (29% of the mean size) in rev-vdW-DF2, 0.49 (43%) in r²SCAN+rVV10, 0.33 (29%) in optB88-vdW and 0.29 (25%) in RPBE. In rev-vdW-DF2, all of them were too strong. RPBE's error is mostly that of NH₃ and two alkanes, which it binds too weakly or not at all. In rev-vdW-DF2, 7 differences between them of over 0.2 eV (0.61 on average) were 25% off, and 100% had the right sign. So rev-vdW-DF2 missed our pass mark (0.2 eV and 25%, with differences under 50% off and 85% right in sign). Trends between faces are barely tested. No measured case had a halogen, a precursor or a large ligand, or was on Mo or a compound. In all 26 whole reactions that were checked against tabulated enthalpies (of metal halides, carbonyls and RuO₄), all four methods put the way from the gaseous precursor to the film too far uphill, by a mean 1.6 to 1.9 eV a molecule (47% to 57% of the mean size). Their spread doesn't show this error, and how it's shared among the steps is unknown."], "members": [{"member": "MnP-type RhSi(011)", "rev-vdW-DF2": 0.56, "r²SCAN+rVV10": 0.66, "optB88-vdW": 0.55, "RPBE": 0.63}, {"member": "Rh(100)", "rev-vdW-DF2": 0.14, "r²SCAN+rVV10": 0.11, "optB88-vdW": 0.18, "RPBE": 0.23}, {"member": "Rh(111)", "note": "Rh(CO)2* has a ligand that touches its Rh only by another atom than the usual C, which is 2.59 Å away.", "rev-vdW-DF2": 0.16, "r²SCAN+rVV10": 0.25, "optB88-vdW": 0.13, "RPBE": 0.0}, {"member": "Rh(211)", "rev-vdW-DF2": -0.12, "r²SCAN+rVV10": -0.1, "optB88-vdW": -0.12, "RPBE": -0.19}, {"member": "RhAl(110)", "rev-vdW-DF2": 0.37, "r²SCAN+rVV10": 0.34, "optB88-vdW": 0.32, "RPBE": 0.16}], "agreement": {"margin": 0.05, "all methods but RPBE": {"on_each_member's_sign": {"agree": 5, "disagree": 0}, "on_each_pair's_order": {"agree": 9, "disagree": 0, "too_close_to_tell": 1}}, "all methods": {"on_each_member's_sign": {"agree": 4, "disagree": 0, "too_close_to_tell": 1}, "on_each_pair's_order": {"agree": 8, "disagree": 2}}, "r²SCAN+rVV10 against rev-vdW-DF2": {"on_each_member's_sign": {"agree": 5, "disagree": 0}, "on_each_pair's_order": {"agree": 9, "disagree": 0, "too_close_to_tell": 1}, "mean_difference": 0.03, "mean_absolute_difference_as_percent_of_the_mean_size": 20.0, "mean_absolute_difference_in_changes_between_members_as_percent_of_their_mean_size": 23.9}, "optB88-vdW against rev-vdW-DF2": {"on_each_member's_sign": {"agree": 5, "disagree": 0}, "on_each_pair's_order": {"agree": 9, "disagree": 0, "too_close_to_tell": 1}, "mean_difference": -0.01, "mean_absolute_difference_as_percent_of_the_mean_size": 9.6, "mean_absolute_difference_in_changes_between_members_as_percent_of_their_mean_size": 13.2}, "RPBE against rev-vdW-DF2": {"on_each_member's_sign": {"agree": 4, "disagree": 0, "too_close_to_tell": 1}, "on_each_pair's_order": {"agree": 8, "disagree": 1, "too_close_to_tell": 1}, "mean_difference": -0.056, "mean_absolute_difference_as_percent_of_the_mean_size": 44.4, "mean_absolute_difference_in_changes_between_members_as_percent_of_their_mean_size": 52.2}}}, {"quantity": "the barrier, as the rise from the reactants to the highest of them, the top and the products, in eV", "methods_and_checks": ["Plane-wave PAW DFT. rev-vdW-DF2 made the structures and vibrations, from starts that learned potentials proposed, and r²SCAN+rVV10, optB88-vdW and RPBE are single points on those structures. optB88-vdW is close kin to rev-vdW-DF2, so their agreement shows little, and RPBE has no dispersion, so it binds large fragments too weakly. A star marks what is adsorbed. Each fragment is alone in its cell on a clean face, where a film that grows is crowded and rough. Energies are electronic, with no zero-point energy unless they say so. Against 15 barriers of small molecules on Ru, Rh, Ir and NiAl, derived from measurements (three are those of functionals that match molecular beams, one of them RPBE), the mean absolute error was 0.41 eV (46% of the mean size) in rev-vdW-DF2, 0.50 (55%) in r²SCAN+rVV10, 0.35 (39%) in optB88-vdW and 0.16 (18%) in RPBE. On average rev-vdW-DF2 put the 7 from the gas 0.56 eV (77%) too low, the 5 splittings on the surface 0.29 eV (31%) too low and the 3 recombinations 0.28 eV (22%) too high. In rev-vdW-DF2, 29 differences between them of over 0.2 eV (0.87 on average) were 58% off, and 86% had the right sign. So rev-vdW-DF2 missed our pass mark (0.2 eV and 25%, with differences under 50% off and 85% right in sign). RPBE met it. Trends between faces are barely tested. No measured case had a halogen, a precursor or a large ligand, or was on Mo or a silicide. In all 26 whole reactions that were checked against tabulated enthalpies (of metal halides, carbonyls and RuO₄), all four methods put the way from the gaseous precursor to the film too far uphill, by a mean 1.6 to 1.9 eV a molecule (47% to 57% of the mean size). Their spread doesn't show this error, and how it's shared among the steps is unknown."], "members": [{"member": "MnP-type RhSi(011)", "rev-vdW-DF2": 0.96, "r²SCAN+rVV10": 1.05, "optB88-vdW": 0.87, "RPBE": 0.72}, {"member": "Rh(100)", "rev-vdW-DF2": 0.18, "r²SCAN+rVV10": 0.11, "optB88-vdW": 0.22, "RPBE": 0.35}, {"member": "Rh(111)", "note": "Rh(CO)2* has a ligand that touches its Rh only by another atom than the usual C, which is 2.59 Å away.", "rev-vdW-DF2": 0.29, "r²SCAN+rVV10": 0.35, "optB88-vdW": 0.24, "RPBE": 0.12}, {"member": "Rh(211)", "rev-vdW-DF2": 0.19, "r²SCAN+rVV10": 0.2, "optB88-vdW": 0.18, "RPBE": 0.2}, {"member": "RhAl(110)", "rev-vdW-DF2": 0.65, "r²SCAN+rVV10": 0.61, "optB88-vdW": 0.63, "RPBE": 0.62}], "agreement": {"margin": 0.05, "all methods but RPBE": {"on_each_member's_sign": {"agree": 5, "disagree": 0}, "on_each_pair's_order": {"agree": 8, "disagree": 0, "too_close_to_tell": 2}}, "all methods": {"on_each_member's_sign": {"agree": 5, "disagree": 0}, "on_each_pair's_order": {"agree": 7, "disagree": 3}}, "r²SCAN+rVV10 against rev-vdW-DF2": {"on_each_member's_sign": {"agree": 5, "disagree": 0}, "on_each_pair's_order": {"agree": 9, "disagree": 0, "too_close_to_tell": 1}, "mean_difference": 0.01, "mean_absolute_difference_as_percent_of_the_mean_size": 11.9, "mean_absolute_difference_in_changes_between_members_as_percent_of_their_mean_size": 20.8}, "optB88-vdW against rev-vdW-DF2": {"on_each_member's_sign": {"agree": 5, "disagree": 0}, "on_each_pair's_order": {"agree": 8, "disagree": 0, "too_close_to_tell": 2}, "mean_difference": -0.026, "mean_absolute_difference_as_percent_of_the_mean_size": 9.3, "mean_absolute_difference_in_changes_between_members_as_percent_of_their_mean_size": 14.9}, "RPBE against rev-vdW-DF2": {"on_each_member's_sign": {"agree": 5, "disagree": 0}, "on_each_pair's_order": {"agree": 7, "disagree": 2, "too_close_to_tell": 1}, "mean_difference": -0.052, "mean_absolute_difference_as_percent_of_the_mean_size": 27.3, "mean_absolute_difference_in_changes_between_members_as_percent_of_their_mean_size": 49.5}}}]}